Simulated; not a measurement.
{"formula": "K2VF6", "space_group": "C2/m", "property": "a calculation that gave no result", "of": {"calculation": "magnetocrystalline anisotropy", "settings": {"functional": "r2SCAN", "self-consistent": false}}, "method": {"name": "magnetocrystalline anisotropy, for the crystal as relaxed in r²SCAN+U (U = 1 eV on V)", "program": "dft"}, "notes": ["The remaining notes are on the crystal's structure and ground state.", "In our tests on five chlorides and bromides, the gap in r²SCAN with a U was up to 1.5 eV too narrow. We have tested no fluoride, whose gap may be several eV too narrow.", "r²SCAN+U can choose the wrong magnetic order, or give one to a crystal that really has none.", "A U can give moments to a compound with one d electron that really has none, as it does the metal SrVO₃, and VO₂, whose ions really pair.", "With a U, an order of the d orbitals can distort a crystal far more than it really does."], "caution": "The crystal's structure or ground state is in some doubt; see the notes after the results.", "structure": {"cell": {"a": 9.886, "b": 5.588, "c": 4.616, "beta": 90.01}, "sites": [["K", "4i", 0.3317, 0, 0.7026], ["V", "2a", 0, 0, 0], ["F", "4i", 0.1586, 0, 0.2207], ["F", "8j", 0.077, 0.2328, 0.7718]], "relaxed_in": "r²SCAN+U (U = 1 eV on V)", "starting_structure": "a calculated one, made by putting other elements into a structure from the Materials Project or the Crystallography Open Database and relaxing it with the learned potential PET-OMat"}, "ground_state": {"method": "r²SCAN+U", "program": "dft", "energy_above_hull_meV_per_atom": 0, "magnetic_order": "ferromagnetic", "kind_of_order_is_decided_in_this_method": false}, "notes_on_the_results": {"notes": ["The anisotropy is not settled, since second variation couldn't be solved, and self-consistent runs alone aren't made for an order of so low a symmetry. The finest k-mesh has 150 points, with a smearing of 0.05 eV.", "The remaining notes are on the crystal's structure and ground state.", "The crystal's relaxation began in space group P-3m1 with 9 atoms in the primitive cell, and didn't keep that symmetry.", "The magnetic order is undecided, since the lowest states are too close to rank with confidence."]}, "run_times": {"this_calculation": ["r²SCAN single point with force-theorem magnetic anisotropy, stopped by an error (9 atoms, 80 k-points, spin-polarised): 9 s on 16 vCPUs (Intel Xeon).", "r²SCAN single point, 2 runs (9 atoms, spin-polarised): 25 s (150 k-points) and 26 s (80 k-points) on 4 vCPUs (Intel Xeon).", "pymatgen, Ewald sums of magnetic dipoles: 1 s on 4 vCPUs (AMD EPYC).", "Together these used 5.9 vCPU-minutes."]}}